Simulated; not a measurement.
{"formula": "Sr3PaO6", "space_group": "R-3", "property": "orbital make-up of the electronic states", "method": {"name": "r²SCAN, with Löwdin's projections of the states", "program": "our DFT code", "known_error": "In our tests on 61 crystals, our DFT code and VASP agreed within 0.05 eV on a centre and 1 point on a share nine times in ten, but another choice of orbitals often changes a share by 10 to 60% of itself, and typically moves a centre by 0.1 eV, or by 0.3 for an early metal's d and 0.7 for a metal's p."}, "notes": ["Our DFT code projects the states on free atoms' orbitals, made orthogonal by Löwdin's method, and our own script averages over energy, so counts and shares are approximate.", "A shell's centre is the mean energy of the middle 80% of its filled states, over all its element's atoms, and its marks are the means around their 10% and 90% points. Its count includes its share of the bonds, so a formally empty shell has one too.", "What a shell has below the lowest energy that is counted, as in the 2s bands of N, O and F, is left out, so its count can be short.", "Energies are from the Fermi level, and states are counted down to −12 eV. A shell may have gaps between its marks, so its centre is a mean and needn't be a level. Weight in a distant band can pull a mark far out, and the centre too.", "In reality the 5f states of Pa are much changed by spin–orbit coupling and by correlation, which are left out, so their figures are only a rough guide.", "Densities of states are of both spins, and are converged to about 5%, except beside narrow peaks and in dips. Those at the Fermi level are averaged over about 0.1 eV, so beside a steep edge they take in its tail.", "The rest of the states lies in shells that aren't named, such as most elements' outer s, or in no orbital, as between the atoms. Most metals' empty p shells aren't projected on, so their neighbours' counts and shares take in part of that weight.", "The empty d shell of Sr is projected on for the shares, and not for the counts.", "The d shells of Sr and Pa are wide enough to take in part of the neighbours' states, so their weight in the filled states and at the Fermi level can be too high.", "The remaining notes are on the crystal's structure and ground state.", "Few compounds of Pa have been made, so a missing competing phase is likelier than usual.", "The ground state's two gaps alone don't show whether spin–orbit coupling has inverted the bands.", "Without a U, r²SCAN can turn an insulating oxide or halide with moments into a metal.", "r²SCAN can give a metal moments that are too large, or that the real one lacks, and can choose the wrong order."], "structure": {"cell": {"a": 10.138, "c": 12.085}, "sites": [["Sr", "18f", 0.036, 0.2669, 0.2131], ["Pa", "3a", 0, 0, 0], ["Pa", "3b", 0, 0, 0.5], ["O", "18f", 0.025, 0.1739, 0.8867], ["O", "18f", 0.0284, 0.1963, 0.4097]], "relaxed_in": "r²SCAN", "starting_structure": "a calculated one from the Alexandria database"}, "values": {"filled_shells": {"Pa 6d": {"electrons_per_atom": 1.7, "centre_eV": -2.56, "lower_mark_eV": -3.0, "upper_mark_eV": -2.1}, "Pa 5f": {"electrons_per_atom": 1.6, "centre_eV": -1.42, "lower_mark_eV": -2.0, "upper_mark_eV": -0.5}, "O 2p": {"electrons_per_atom": 4.9, "centre_eV": -1.52, "lower_mark_eV": -2.7, "upper_mark_eV": -0.5}}, "states_at_the_fermi_level_per_eV_per_atom": 0.44, "mean_states_per_eV_per_atom_in_ranges_from_the_fermi_level": {"−1.5 to 0 eV": 1.07, "−0.3 to 0 eV": 0.27, "0 to 0.3 eV": 0.3, "0 to 1.5 eV": 0.067}, "shares_at_the_fermi_level_percent": {"O 2p": 79, "Pa 5f": 6, "Sr 4d": 6, "the rest": 9}, "states_at_the_fermi_level_per_eV_per_atom_of_its_element": {"Sr 4d": 0.081, "Pa 6d": 0.004, "Pa 5f": 0.28, "O 2p": 0.57}}, "ground_state": {"method": "r²SCAN", "program": "our DFT code", "energy_above_hull_meV_per_atom": 59, "magnetic_order": "ferromagnetic", "kind_of_order_is_decided_in_this_method": false}, "notes_on_the_results": {"notes": ["Within 1.5 eV of the Fermi level the density of states, per eV and atom and averaged over about 0.1 eV, is highest (1.78) at the lower end of that range. Within 1.5 eV of the Fermi level it is lowest (0.000) at the upper end of that range."]}, "run_times": {"this_property": ["Our DFT code, r²SCAN single point with density of states, 2 runs (20 atoms, 5×5×5 k-mesh, 10×10×10 k-mesh for the density of states, spin-polarised): 72 to 90 s each on 16 vCPUs (AMD EPYC).", "Of these, the runs added for the analysis of the shells (methods run: r²SCAN) used 19 vCPU-minutes.", "Of these, the runs added for the analysis of the Fermi level (methods run: r²SCAN) used 24 vCPU-minutes.", "A calculation may also rest on runs that weren't added for it."]}}